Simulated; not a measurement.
{"formula": "NaCuO2", "space_group": "C2/m", "property": "elastic stiffness", "method": {"name": "r²SCAN, from the stresses under strains of about 1% with the atoms relaxed, at 0 K", "program": "dft", "known_error": "In our tests of r²SCAN on semiconductors and insulators without moments, the bulk modulus was typically 6% from the measured one (167 crystals), and the shear modulus 4%, mostly too high (57)."}, "notes": ["The constants are the independent ones, in Voigt's notation, with x along a and y in the plane of a and b.", "The first three moduli are a polycrystal's, as Hill's means of Reuss's and Voigt's bounds, and they give the sound speeds and the Debye temperature. The hydrostatic bulk modulus is a single crystal's, in the limit of zero pressure. The minimum conductivity is Cahill's estimate of what vibrations alone would carry in the same solid fully disordered, at high temperature, and isn't the crystal's.", "An elastically stable crystal can still have unstable vibrations.", "The remaining notes are on the crystal's structure and ground state.", "In our tests on oxides and fluorides of Cu or Ag that is beyond divalent, the gap in r²SCAN was typically 45 to 65% narrower than HSE06's, which may itself be too wide."], "caution": "Some of these results are doubtful; see the notes after them.", "values": {"bulk_modulus_GPa": 74.2, "shear_modulus_GPa": 37.4, "young_modulus_GPa": 96.1, "poisson_ratio": 0.28, "elastically_stable": true, "elastic_constants_GPa": {"C11": 77.5, "C12": 30.8, "C13": 42.5, "C22": 330, "C23": 61.6, "C33": 159, "C44": 52.0, "C55": 24.8, "C66": 23.7, "C15": 13.4, "C25": 8.1, "C35": 28.4, "C46": 21.1}, "density_g_per_cm3": 4.32, "hydrostatic_bulk_modulus_GPa": 55.5, "bulk_modulus_bounds_GPa": [55.5, 92.9], "shear_modulus_bounds_GPa": [26.0, 48.9], "universal_anisotropy_index": 5.1, "bulk_over_shear_modulus": 1.98, "young_moduli_along_x_y_z_GPa": [63.7, 302, 110], "linear_compressibilities_along_x_y_z_per_TPa": [11.9, 1.33, 4.8], "longitudinal_sound_speed_km_per_s": 5.36, "transverse_sound_speed_km_per_s": 2.94, "mean_sound_speed_km_per_s": 3.28, "debye_temperature_K": 434, "minimum_lattice_thermal_conductivity_W_per_m_K": 1.2}, "structure": {"cell": {"a": 6.387, "b": 2.729, "c": 6.167, "beta": 122.13}, "sites": [["Na", "2a", 0, 0, 0], ["Cu", "2d", 0, 0.5, 0.5], ["O", "4i", 0.1589, 0, 0.727]], "relaxed_in": "r²SCAN", "starting_structure": "a measured one from the Crystallography Open Database"}, "ground_state": {"method": "r²SCAN", "program": "dft", "energy_above_hull_meV_per_atom": 0, "magnetic_order": "none"}, "notes_on_the_results": {"notes": ["The crystal is so anisotropic that its polycrystal's moduli are only a rough guide."]}, "run_times": {"this_property": ["r²SCAN relaxation in a fixed cell for the elastic constants, 8 runs (4 atoms, 1,344 k-points): from 5 s to 23 s (both of those: 4 steps) on 16 vCPUs, summing to 1.7 min.", "r²SCAN relaxation in a fixed cell for the elastic constants (4 atoms, 1,344 k-points, 1 step): 7 s on 4 vCPUs (Intel Xeon 6975P-C).", "Together these used 28 vCPU-minutes."]}}